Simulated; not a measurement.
{"formula": "Sc4GeTe4", "space_group": "C2/m", "property": "phonon spectrum", "method": {"name": "harmonic phonons by finite displacements in r²SCAN+rVV10", "program": "The DFT code for the forces and phonopy 4.13 for the interpolation, with our own scripts for the force constants and sums", "known_error": "In our tests on crystals that r²SCAN makes metals without moments, the entropy at 298 K was typically 2% from the measured one and at worst 13% too low (13 crystals), the highest optical frequency at Γ, without any longitudinal shift, typically 4% and at worst 14% (14), and the zone's boundary wasn't tested."}, "notes": ["The force constants are from frozen waves at 6 distinct wavevectors, on a superlattice that is at least 8 Å across.", "The electrons are smeared by 0.15 eV, which weakens any anomaly that comes from the Fermi surface.", "On a superlattice under 10 Å across the displacements may be off by 5% or more, since it has few of the long waves on which they rest.", "The sums over the modes are given whether or not the crystal survives to each temperature, and leave out anharmonicity, thermal expansion and the electrons' part.", "The k-points can move a metal's low modes far: in our tests a denser mesh raised one by half in one metal, and made a large imaginary one real in another.", "An instability that the Fermi surface causes between the calculated wavevectors could be missed, as could a weak one to a uniform strain.", "The Debye temperature is that of a Debye spectrum with the same mean frequency, and can lie far from the usual one, which rests on the sound waves.", "The dispersion's lines are in the reciprocal axes of the conventional cell, and run from Γ up to the wave that doubles the primitive cell. A point with * is interpolated, which is least sure for the lowest branches, and can make a real mode imaginary. On a superlattice under 10 Å across, a low mode with * can be off by half or more, as one was in our test of HfVGe.", "Wavevectors q are in the reciprocal axes of the conventional cell.", "The values leave out spin–orbit coupling."], "caution": "Some of these results are doubtful; see the notes after them.", "structure": {"cell": {"a": 13.596, "b": 4.059, "c": 10.013, "beta": 120.19}, "sites": [["Sc", "4i", 0.1911, 0, 0.2891], ["Sc", "4i", 0.4105, 0, 0.0923], ["Ge", "2a", 0, 0, 0], ["Te", "4i", 0.1949, 0, 0.799], ["Te", "4i", 0.3987, 0, 0.5968]], "relaxed_in": "r²SCAN+rVV10", "starting_structure": "a calculated one from the Alexandria database"}, "values": {"has_imaginary_modes": false, "highest_frequency_cm-1": 268, "optical_frequencies_at_gamma_cm-1": [67, 70, 87, 87, 99, 100, 104, 122, 124, 126, 150, 154, 164, 180, 184, 186, 196, 203, 203, 209, 227, 231, 238, 260], "frequencies_at_zone_boundary_cm-1": {"q = (0, 0, 1/2)": [38, 38, 51, 55, 68, 86, 89, 97, 100, 106, 114, 125, 126, 127, 153, 164, 183, 185, 185, 202, 204, 208, 211, 233, 233, 257, 266], "q = (1, 0, 1/2)": [49, 54, 63, 67, 69, 74, 85, 89, 94, 105, 113, 113, 131, 132, 159, 170, 182, 186, 187, 193, 200, 202, 209, 221, 240, 257, 267], "q = (1, 0, 0)": [52, 54, 70, 75, 80, 83, 84, 90, 92, 100, 106, 112, 122, 132, 141, 170, 180, 183, 187, 193, 200, 204, 211, 247, 249, 254, 259], "q = (1/2, 1/2, 0)": [72, 72, 74, 85, 90, 90, 100, 105, 107, 112, 117, 122, 135, 146, 153, 172, 173, 190, 194, 196, 198, 202, 216, 223, 232, 238, 256], "q = (1/2, 1/2, 1/2)": [74, 76, 80, 81, 82, 92, 102, 105, 108, 114, 115, 125, 132, 140, 158, 173, 176, 193, 194, 197, 199, 205, 216, 223, 227, 237, 265]}, "dispersion_cm-1": {"(ζ, 0, 0)": {"ζ = 0": [0, 0, 0, 67, 70, 87, 87, 99, 100, 104, 122, 124, 126, 150, 154, 164, 180, 184, 186, 196, 203, 203, 209, 227, 231, 238, 260], "ζ = 1/2*": [37, 40, 62, 67, 73, 79, 85, 89, 100, 108, 113, 118, 121, 142, 146, 168, 181, 184, 185, 192, 201, 206, 214, 226, 238, 247, 267], "ζ = 1": [52, 54, 70, 75, 80, 83, 84, 90, 92, 100, 106, 112, 122, 132, 141, 170, 180, 183, 187, 193, 200, 204, 211, 247, 249, 254, 259]}, "(0, ζ, 0)": {"ζ = 0": [0, 0, 0, 67, 70, 87, 87, 99, 100, 104, 122, 124, 126, 150, 154, 164, 180, 184, 186, 196, 203, 203, 209, 227, 231, 238, 260], "ζ = 1/2*": [73, 73, 81, 81, 88, 90, 100, 107, 109, 115, 116, 119, 134, 141, 152, 172, 174, 192, 194, 195, 202, 205, 211, 217, 235, 239, 257], "ζ = 1": [52, 54, 70, 75, 80, 83, 84, 90, 92, 100, 106, 112, 122, 132, 141, 170, 180, 183, 187, 193, 200, 204, 211, 247, 249, 254, 259]}, "(0, 0, ζ)": {"ζ = 0": [0, 0, 0, 67, 70, 87, 87, 99, 100, 104, 122, 124, 126, 150, 154, 164, 180, 184, 186, 196, 203, 203, 209, 227, 231, 238, 260], "ζ = 1/4*": [23, 23, 44, 61, 65, 86, 88, 96, 104, 105, 119, 124, 125, 138, 151, 164, 183, 186, 187, 196, 203, 208, 212, 223, 235, 246, 264], "ζ = 1/2": [38, 38, 51, 55, 68, 86, 89, 97, 100, 106, 114, 125, 126, 127, 153, 164, 183, 185, 185, 202, 204, 208, 211, 233, 233, 257, 266]}}, "density_of_states": {"bin_width_cm-1": 20, "percent_of_modes": [0, 1, 3, 11, 13, 15, 7, 6, 7, 11, 13, 8, 5, 1]}, "mean_frequency_cm-1": 148, "mean_frequency_by_element_cm-1": {"Sc": 187, "Ge": 164, "Te": 105}, "debye_temperature_of_the_mean_frequency_K": 284, "widest_gap_cm-1": 0, "zero_point_energy_meV_per_atom": 27.5, "vibrational_free_energy_meV_per_atom": {"50 K": 27, "100 K": 22, "200 K": 1, "298 K": -32, "600 K": -175, "1000 K": -424}, "vibrational_entropy_J_per_K_mol_atoms": {"50 K": 4.2, "100 K": 13.1, "200 K": 27.1, "298 K": 36.4, "600 K": 53.3, "1000 K": 66.0}, "isochoric_heat_capacity_J_per_K_mol_atoms": {"50 K": 8.5, "100 K": 17.1, "200 K": 22.4, "298 K": 23.8, "600 K": 24.6, "1000 K": 24.8}, "isochoric_specific_heat_at_298_K_J_per_g_K": 0.28, "mean_on_site_force_constant_N_per_m": {"Sc": 100, "Ge": 125, "Te": 96}, "rms_displacement_along_one_axis_at_298_K_Å": {"Sc": 0.091, "Ge": 0.08, "Te": 0.089}, "rms_displacement_along_one_axis_at_0_K_Å": {"Sc": 0.048, "Ge": 0.04, "Te": 0.038}, "rms_displacement_by_axis_at_298_K_Å": {"Sc": {"a": 0.091, "b": 0.09, "c": 0.092}, "Ge": {"a": 0.081, "b": 0.078, "c": 0.081}, "Te": {"a": 0.089, "b": 0.089, "c": 0.089}}}, "ground_state": {"method": "r²SCAN+rVV10", "program": "dft", "energy_above_hull_meV_per_atom": 3, "magnetic_order": "none"}, "notes_on_the_results": {"notes": ["The zone's boundary is listed only where a wave doubles the cell. The softest mode there has 61% of its kinetic energy on Te, 26% on Sc and 13% on Ge, and moves the atoms mostly along b.", "The spectrum has no gap wider than 6 cm⁻¹.", "It's calculated as a metal, without LO–TO splitting, so if the real crystal has a gap, the top of each band of modes may be too low.", "The remaining notes are on the crystal's structure and ground state.", "Spin–orbit coupling takes the ground state's density of states at the Fermi level from 0.09 to 0.12 per eV per atom."]}, "run_times": {"this_property": ["r²SCAN+rVV10 single point, 86 runs: from 15 s (9 atoms, 288 k-points) to 1.7 min (18 atoms, 144 k-points) on 16 vCPUs, summing to 74 min.", "phonopy, phonon spectrum and thermal properties from given force constants (9 atoms): 2 s on 4 vCPUs (AMD EPYC).", "phonopy, phonon density of states from given force constants (9 atoms): 2 s on 4 vCPUs (AMD EPYC).", "phonopy, phonon dispersion from given force constants (9 atoms): 2 s on 4 vCPUs (AMD EPYC).", "Together these used 20 vCPU-hours."]}}